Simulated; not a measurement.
{"formula": "AlP", "space_group": "F-43m", "property": "the elastic constants, and the bulk, shear and Young's moduli", "method": {"name": "small strains, starting from the crystal as relaxed in optB86b-vdW", "program": "VASP 6.6.1", "run_in": "optB86b-vdW", "as_run": ["VASP strained the relaxed crystal, in optB86b-vdW."], "in_general": "The cell is strained slightly along each independent direction, its atoms are relaxed, and the elastic constants are read from the stresses, in the ground state's own method and magnetic order. The moduli are Hill's means for a dense polycrystal at 0 K. They say how a perfect crystal gives at first, and nothing of when it yields or breaks. Our DFT code, VASP or ABINIT gives the forces and stresses, and our own scripts fit the constants to them. Outside our DFT code they also relax the atoms, and they correct VASP's stress for its cutoff."}, "notes": ["VASP strained the relaxed crystal, in optB86b-vdW."], "structure": {"cell": {"a": 5.49}, "sites": [["Al", "4a", 0, 0, 0], ["P", "4c", 0.25, 0.25, 0.25]], "relaxed_in": "optB86b-vdW", "starting_structure": "a measured one from the Crystallography Open Database"}, "values": {"bulk_modulus_in_GPa": 85, "shear_modulus_in_GPa": 47, "Young's_modulus_in_GPa": 119}, "notes_on_the_results": {"notes": ["Elastic constants in GPa (atoms relaxed under strains of about 1%): C₁₁ = 127, C₁₂ = 63.8, C₄₄ = 61.3.", "A polycrystal, by Hill's mean: bulk modulus 84.9 GPa, shear modulus 47.0 GPa, Young's modulus 119 GPa, Poisson's ratio 0.27."]}, "run_times": {"this_calculation": ["The learned potential PET-OMat, finite-difference Hessian to precondition DFT's relaxation, 2 runs (2 atoms): 6 to 7 s each on 4 vCPUs (AMD EPYC).", "VASP, optB86b-vdW relaxation in a fixed cell for the elastic constants, 2 runs (2 atoms, 432 k-points, 2 steps): 28 to 49 s each on 16 vCPUs (AMD EPYC).", "Together these used 21 vCPU-minutes."]}}